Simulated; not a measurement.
{"formula": "PdS2O7", "space_group": "P2_1/c", "property": "magnetic ground state among collinear orders", "method": {"name": "r²SCAN", "program": "dft", "known_error": "On insulators without a U in our tests, it told rightly whether a magnet has a net moment or is an antiferromagnet in 124 of 135, missed measured ordered moments by 0.4 μB on average, and gave an order to 9 of 22 that really have none. Its competing phases and elements may have used any of our builds. Put on one zero, their energies agreed within 0.13 meV per atom in nine of ten, but about one magnetic run in fifty ended in another state."}, "notes": ["A crystal with this formula and space group has been made, but this one began from another, predicted structure, and needn't have the same arrangement of atoms.", "In our tests on compounds of Rh, Ir, Pd, Pt or Au with oxygen or a halogen, the gap in r²SCAN was typically 30 to 50% narrower than HSE06's, which may itself be too wide."], "structure": {"cell": {"a": 5.38, "b": 13.211, "c": 8.925, "beta": 123.01}, "sites": [["Pd", "4e", 0.1739, 0.1425, 0.327], ["S", "4e", 0.1755, 0.6906, 0.5845], ["S", "4e", 0.4262, 0.0311, 0.7017], ["O", "4e", 0.1124, 0.1753, 0.0845], ["O", "4e", 0.1422, 0.7448, 0.2058], ["O", "4e", 0.235, 0.1072, 0.5645], ["O", "4e", 0.2401, 0.5788, 0.6826], ["O", "4e", 0.3242, 0.0096, 0.8149], ["O", "4e", 0.4212, 0.7119, 0.5709], ["O", "4e", 0.4748, 0.5564, 0.1195]], "relaxed_in": "r²SCAN", "starting_structure": "a calculated one from the Open Quantum Materials Database"}, "values": {"magnetic_order": "none", "kind_of_order_is_decided_in_this_method": true, "net_moment_μB_per_formula_unit": 0.0}, "ground_state": {"method": "r²SCAN", "program": "dft", "energy_above_hull_meV_per_atom": 39}, "notes_on_the_results": {"notes": ["The crystal lies 39 meV per atom above another structure of this formula, one from the Materials Project in space group P2_1/c too but with its atoms arranged differently.", "No moments survive from a start with parallel spins."]}}